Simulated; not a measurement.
{"formula": "VCoRh2", "space_group": "P4/mmm", "property": "magnetocrystalline anisotropy and orbital moments", "method": {"name": "r²SCAN with spin–orbit coupling, in the projected form, by second variation, summed by tetrahedra", "program": "dft", "known_error": "On 20 ferromagnetic metals in our tests, given their measured structures and orders, it had the measured easy direction for 16 and the anisotropy constant within a factor of two for 10, but another order can reverse its sign. r²SCAN has no unique form for spins that can tilt. On 60 random magnets with small cells, in the DFT code but with smearing, older PAW data and coarser k-meshes, the spin–orbit part in its multicollinear form, which we trust less, differed from the projected form's by a median of 21%, and had the other sign for 6. In the projected form, second variation came within 10% of self-consistent runs for 56 of the 58 of those that had both."}, "notes": ["In the calculated order, spins are opposed in all of the Co–V pairs at 2.69 Å and in none of the Co–Co pairs at 3.58 Å. The real crystal's pattern can be another.", "The anisotropy is for 0 K, and includes the dipolar energy. We haven't tested the orbital moments against measurements.", "The remaining notes are on the crystal's structure and ground state.", "r²SCAN puts the magnetic metals Cr, Fe and Co too low in energy beside many of their compounds, so one that has been made can seem unstable, most of all where that element is among its competing phases.", "r²SCAN can give a metal moments that are too large, or that the real one lacks, and can choose the wrong order."], "values": {"anisotropy_constant_MJ_per_m3": -1.75, "anisotropy_energy_meV_per_magnetic_atom": -0.28, "easy_plane_at_right_angles_to": "c", "direction_is_clear_of_the_k_point_error": true, "field_that_turns_it_out_of_the_plane_T": 13, "spin_magnetisation_T": 0.35, "orbital_moments_μB": {"spins along c": {"V": -0.015, "Co": 0.076, "Rh": 0.026}, "spins along a": {"V": -0.017, "Co": 0.099, "Rh": 0.027}}}, "structure": {"cell": {"a": 3.803, "c": 3.577}, "sites": [["V", "1a", 0, 0, 0], ["Co", "1c", 0.5, 0.5, 0], ["Rh", "2e", 0, 0.5, 0.5]], "relaxed_in": "r²SCAN", "starting_structure": "a calculated one from the Alexandria database"}, "ground_state": {"method": "r²SCAN", "program": "dft", "energy_above_hull_meV_per_atom": 27, "magnetic_order": "ferrimagnetic"}, "notes_on_the_results": {"notes": ["Spin–orbit coupling is added to the collinear state by second variation. In r²SCAN the spin moments within atomic spheres are V −0.95, Co 1.98, Rh 0.39 μB. The magnetic atoms are taken to be those of V and Co.", "The spins lie in the plane at right angles to c. Along c they cost 0.283 meV per magnetic atom more, so K = −1.75 MJ/m³, to within about 0.06 from the k-points and how they are summed.", "In meV per magnetic atom, the energy along a less that along c is made of −0.281 from spin–orbit coupling in second variation with smearing, −0.018 from removing the smearing and +0.015 from the dipolar fields between the atoms (without a sample's shape). Half the change in each element's spin–orbit energy is V −0.002, Co −0.281, Rh +0.005. That splits what two elements cause together equally between them, and would add up to the first part if second order were exact.", "Orbital moments are means over a site's atoms, projected on orthogonalised (Löwdin) atomic orbitals, in second variation, and positive where parallel to the atom's spin.", "As a magnet it has no easy axis, and so no magnetic hardness.", "The dipolar part is summed over the spin density of the run without spin–orbit coupling. It leaves out each atom's field on itself, taking an atom to be all the points that lie nearest to it.", "In its projected form, r²SCAN sees the spin density only along the direction that is being tested, so a tilt of the spins away from that direction has no exchange field.", "The finest k-mesh has 5,488 points. The directions' energies are summed on it by tetrahedra, which have no smearing but converge more slowly with the k-mesh. The density, the spin and orbital moments and the elements' shares have a Gaussian smearing of 0.1 eV. The PAW data and the cutoff, of 561 eV, are the defaults of the DFT code."]}, "run_times": {"this_property": ["r²SCAN single point (4 atoms, 686 k-points, spin-polarised): 20 s on 4 vCPUs (Intel Xeon).", "NumPy and SciPy, dipolar sum over the spin density: 2 s on 4 vCPUs (Intel Xeon).", "r²SCAN single point with force-theorem magnetic anisotropy, continued from the converged state (4 atoms, 686 k-points, 5,488-point k-mesh for the non-self-consistent bands, spin-polarised): 96 s on 4 vCPUs (Intel Xeon).", "Together these used 7.9 vCPU-minutes."]}}